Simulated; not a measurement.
{"formula": "Au4In", "space_group": "C2/m", "property": "optical response and colour of a metal", "method": {"name": "r²SCAN", "program": "dft", "known_error": "In our tests on 21 metals, its reflectance near 633 nm missed the measured one by 4 percentage points in the median, but by 19 to 28 in copper, TiN and AuAl₂, and in an earlier test by 38 in VN."}, "notes": ["The spectrum is that of independent particles, without local fields or spin–orbit coupling. The free electrons' damping isn't calculated, but taken as 0.1 eV. The transitions between bands are smeared by 0.1 eV, and their lifetimes, which would smooth peaks and dips, are left out.", "A reflectance is a flat surface's at normal incidence, and the colour is that of its mirror reflection in daylight. They and ε are means over polarisations. The film is free-standing and has that mean ε, and the sunlight is AM1.5G. The sphere is far smaller than the wavelength, and a value for a range is a mean over photon energy.", "r²SCAN puts the filled d bands of Au too high, so any transitions from them begin too low, in a true metal by some tenths of an eV.", "The lowest plasmon is taken as the first energy at which ε₁ rises through zero with an ε₂ under 2, or under 5 if that zero is sharp.", "The remaining notes are on the crystal's structure and ground state.", "The crystal's structure is within 0.1 Å of space group I4/m."], "structure": {"cell": {"a": 9.349, "b": 4.163, "c": 6.594, "beta": 134.84}, "sites": [["Au", "4i", 0.1979, 0, 0.802], ["Au", "4i", 0.396, 0, 0.594], ["In", "2a", 0, 0, 0]], "relaxed_in": "r²SCAN", "starting_structure": "a calculated one from the Alexandria database"}, "values": {"unscreened_plasma_energy_of_free_electrons_eV": 8.31, "least_unscreened_plasma_energy_over_polarisations_eV": 8.24, "polarisation_of_plasmon_and_onset": "none, as they are those of the mean ε", "lowest_plasmon_eV": null, "interband_onset_eV": null, "reflectance_percent": {"450 nm": 60, "550 nm": 73, "633 nm": 77, "650 nm": 78}, "permittivity_at_633_nm": {"ε1": -16, "ε2": 11}, "interband_ε2": {"0.5 eV": 29, "0.75 eV": 26, "1 eV": 34, "1.25 eV": 14, "1.5 eV": 11, "2 eV": 10, "3 eV": 7.3, "5 eV": 4.7}, "plasmonic_quality_−ε1/ε2_at_633_nm": 1.4, "colour_CIELAB": {"L*": 89, "a*": -1, "b*": 10, "C*": 10}, "sunlight_absorbed_by_an_opaque_piece_percent": 21, "daylight_through_a_10_nm_film_percent": 34, "width_of_hyperbolic_range_eV": 0.0, "absorption_of_a_small_sphere_in_water_um2_per_um3": {"400 to 700 nm": 23, "700 to 1350 nm": 2.2}, "mean_interband_ε2_from_800_to_2500_nm": 22}, "ground_state": {"method": "r²SCAN", "program": "dft", "energy_above_hull_meV_per_atom": 2, "magnetic_order": "none"}, "notes_on_the_results": {"notes": ["The free electrons' plasma energy is 8.31 eV (8.4 nearly perpendicular to the ac plane, 8.3 at 18° from c and 8.2 at 28° from a). The mean ε₁ first rises through zero at 4.90 eV, but with an ε₂ of 4.7 that is too damped to count as a plasmon. With such a loss a zero counts only if its width is under a fifth of its energy, and this one's width is more than that energy. The mean ε has no plasmon up to 23 eV.", "Up to 8 eV, the mean ε₂ of the transitions between bands has a local peak of 36 at 0.9 eV. It is already over 1 at 0.3 eV, the lowest energy that is looked at, so no onset is given.", "The absorption of a small sphere of it in water has no strong, clear peak between 0.5 and 5 eV, but rises to 72 μm² per μm³ by 5 eV. The sphere's plasmon needs ε₁ near −3.5 and a small ε₂.", "From 4.70 eV to 5.09 eV, ε₁ is negative for one polarisation and positive for another, and that is the widest of several such stretches. But to count as hyperbolic it has to be larger in size than ε₂ in both, and no such range is 0.05 eV wide. Within that stretch it comes nearest at 4.82 eV, where ε is −0.22 + 4.7i at 16° from a and 0.21 + 4.6i along b.", "The remaining notes are on the crystal's structure and ground state.", "The crystal's relaxation began in space group P-1 with 5 atoms in the primitive cell, and ended within 0.03 Å of the higher symmetry of space group C2/m."]}, "run_times": {"this_property": ["r²SCAN single point with independent-particle optics (5 atoms, 840 k-points, 420-point k-mesh for the optics, 74 bands, k·p interpolation between the k-points): 37 s on 16 vCPUs (AMD EPYC)."]}}